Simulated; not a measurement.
{"formula": "Cr3Co5", "space_group": "Cmmm", "property": "orbital make-up of the electronic states", "method": {"name": "r²SCAN, with Löwdin's projections of the states", "program": "our DFT code", "known_error": "In our tests on 61 crystals, our DFT code and VASP agreed within 0.05 eV on a centre and 1 point on a share nine times in ten, but another choice of orbitals often changes a share by 10 to 60% of itself, and typically moves a centre by 0.1 eV, or by 0.3 for an early metal's d and 0.7 for a metal's p."}, "notes": ["Our DFT code projects the states on free atoms' orbitals, made orthogonal by Löwdin's method, and our own script averages over energy, so counts and shares are approximate.", "A shell's centre is the mean energy of the middle 80% of its filled states, over all its element's atoms, and its marks are the means around their 10% and 90% points. Its count includes its share of the bonds, so a formally empty shell has one too.", "Energies are from the Fermi level, and states are counted down to −12 eV, or −17 for Cr 3d. A shell may have gaps between its marks, so its centre is a mean and needn't be a level. Weight in a distant band can pull a mark far out, and the centre too.", "Densities of states are of both spins, and are converged to about 5%, except beside narrow peaks and in dips. Those at the Fermi level are averaged over about 0.1 eV, so beside a steep edge they take in its tail.", "The rest of the states lies in shells that aren't named, such as most elements' outer s, or in no orbital, as between the atoms. Most metals' empty p shells aren't projected on, so their neighbours' counts and shares take in part of that weight.", "The remaining notes are on the crystal's structure and ground state.", "r²SCAN puts the magnetic metals Cr, Fe and Co too low in energy beside many of their compounds, so one that has been made can seem unstable, most of all where that element is among its competing phases.", "r²SCAN can give a metal moments that are too large, or that the real one lacks, and can choose the wrong order.", "r²SCAN's large moments on Cr made several metals' volumes over 5% too large in our tests."], "structure": {"cell": {"a": 7.007, "b": 7.46, "c": 3.557}, "sites": [["Cr", "2a", 0, 0, 0], ["Cr", "4h", 0.245, 0, 0.5], ["Co", "2b", 0.5, 0, 0], ["Co", "4e", 0.25, 0.25, 0], ["Co", "4j", 0, 0.2636, 0.5]], "relaxed_in": "r²SCAN", "starting_structure": "a calculated one from the Alexandria database"}, "values": {"filled_shells": {"Cr 3d": {"electrons_per_atom": 5.1, "centre_eV": -2.33, "lower_mark_eV": -4.5, "upper_mark_eV": -0.6}, "Co 3d": {"electrons_per_atom": 7.8, "centre_eV": -2.72, "lower_mark_eV": -4.5, "upper_mark_eV": -0.8}}, "states_at_the_fermi_level_per_eV_per_atom": 0.59, "mean_states_per_eV_per_atom_in_ranges_from_the_fermi_level": {"−1.5 to 0 eV": 1.22, "−0.3 to 0 eV": 0.71, "0 to 0.3 eV": 0.68, "0 to 1.5 eV": 1.05}, "shares_at_the_fermi_level_percent": {"Co 3d": 64, "Cr 3d": 28, "the rest": 8}, "states_at_the_fermi_level_per_eV_per_atom_of_its_element": {"Cr 3d": 0.44, "Co 3d": 0.6}}, "ground_state": {"method": "r²SCAN", "program": "our DFT code", "energy_above_hull_meV_per_atom": 173, "magnetic_order": "ferrimagnetic"}, "notes_on_the_results": {"notes": ["Within 1.5 eV of the Fermi level the density of states, per eV and atom and averaged over about 0.1 eV, is highest (1.97) at the lower end of that range. Within 1.5 eV of the Fermi level it is lowest (0.56) at +0.05 eV."]}, "run_times": {"this_property": ["Our DFT code, r²SCAN single point with density of states (8 atoms, 490 k-points, 3,042-point k-mesh for the density of states, spin-polarised): 53 s on 16 vCPUs (AMD EPYC)."]}}